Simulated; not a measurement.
{"formula": "Au3Sb2", "space_group": "C2/c", "property": "orbital make-up of the electronic states", "method": {"name": "r²SCAN, with Löwdin's projections of the states", "program": "our DFT code", "known_error": "In our tests on 61 crystals, our DFT code and VASP agreed within 0.05 eV on a centre and 1 point on a share nine times in ten, but another choice of orbitals often changes a share by 10 to 60% of itself, and typically moves a centre by 0.1 eV, or by 0.3 for an early metal's d and 0.7 for a metal's p."}, "notes": ["Our DFT code projects the states on free atoms' orbitals, made orthogonal by Löwdin's method, and our own script averages over energy, so counts and shares are approximate.", "A shell's centre is the mean energy of the middle 80% of its filled states, over all its element's atoms, and its marks are the means around their 10% and 90% points. Its count includes its share of the bonds, so a formally empty shell has one too.", "Energies are from the Fermi level, and states are counted down to −12 eV, or −17 for Sb 5s and Sb 5p. A shell may have gaps between its marks, so its centre is a mean and needn't be a level. Weight in a distant band can pull a mark far out, and the centre too.", "Densities of states are of both spins, and are converged to about 5%, except beside narrow peaks and in dips. Those at the Fermi level are averaged over about 0.1 eV, so beside a steep edge they take in its tail.", "The rest of the states lies in shells that aren't named, such as most elements' outer s, or in no orbital, as between the atoms. Most metals' empty p shells aren't projected on, so their neighbours' counts and shares take in part of that weight.", "These states are calculated without spin–orbit coupling, which would split Au 5d and Sb 5p."], "values": {"filled_shells": {"Au 5d": {"electrons_per_atom": 9.7, "centre_eV": -4.68, "lower_mark_eV": -6.3, "upper_mark_eV": -3.1}, "Sb 5s": {"electrons_per_atom": 1.8, "centre_eV": -9.41, "lower_mark_eV": -11.1, "upper_mark_eV": -2.9}, "Sb 5p": {"electrons_per_atom": 3.4, "centre_eV": -3.37, "lower_mark_eV": -6.5, "upper_mark_eV": -0.5}}, "states_at_the_fermi_level_per_eV_per_atom": 0.37, "mean_states_per_eV_per_atom_in_ranges_from_the_fermi_level": {"−1.5 to 0 eV": 0.44, "−0.3 to 0 eV": 0.38, "0 to 0.3 eV": 0.35, "0 to 1.5 eV": 0.34}, "shares_at_the_fermi_level_percent": {"Sb 5p": 63, "Au 5d": 18, "Sb 5s": 3, "the rest": 16}, "states_at_the_fermi_level_per_eV_per_atom_of_its_element": {"Au 5d": 0.11, "Sb 5s": 0.031, "Sb 5p": 0.58}}, "structure": {"cell": {"a": 12.074, "b": 6.629, "c": 8.021, "beta": 131.62}, "sites": [["Au", "4e", 0, 0.0577, 0.25], ["Au", "8f", 0.1282, 0.299, 0.7739], ["Sb", "8f", 0.1286, 0.3094, 0.1612]], "relaxed_in": "r²SCAN", "starting_structure": "a calculated one from the Alexandria database"}, "ground_state": {"method": "r²SCAN", "program": "our DFT code", "energy_above_hull_meV_per_atom": 46, "magnetic_order": "none"}, "notes_on_the_results": {"notes": ["Within 1.5 eV of the Fermi level the density of states, per eV and atom and averaged over about 0.1 eV, is highest (0.53) at −1.00 eV. Within 1.5 eV of the Fermi level it is lowest (0.25) at +0.45 eV."]}, "run_times": {"this_property": ["Our DFT code, r²SCAN single point with density of states (10 atoms, 7×7×7 k-mesh, 12×12×12 k-mesh for the density of states): 77 s on 16 vCPUs (Intel Xeon)."]}}